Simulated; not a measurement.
{"property": "binding energies and charge levels of a defect pair", "host": "SiGe, ordered as zinc blende (the real alloy is random)", "formula": "SiGe", "space_group": "F-43m", "defect": "a vacancy of Ge next to a vacancy of Ge", "symbol": "v_Ge–v_Ge", "method": "The defects' values and the gaps are calculated by DFT, and not measured. The main ones are the hybrid HSE06's, with r²SCAN's beside them where those were obtained. The program is the DFT code (and for some runs version 0.2.0), a plane-wave PAW code, at 420 eV, with one mean-value k-point in each supercell. In every functional the cell is held at r²SCAN's lattice, and the host's sites and the distances between them are r²SCAN's. At each charge r²SCAN relaxed many starts in the small cell (sites, bonds made or broken, spins and random moves), and the best of those in the main cell. HSE06 then relaxed the best few at the charges that might be stable, with further starts where a carrier might settle on one atom. In the main cell the lowest states' energies add r²SCAN's change from that k-point to a 2×2×2 mesh. Charged cells have Kumagai and Oba's correction (Phys. Rev. B 89, 195205), by our own code, with the static permittivity. Band edges are the perfect crystal's in the same functional, a hybrid's from a coarse mesh plus r²SCAN's change to a fine one, and they aren't shifted to the measured gap. As a check of the size, r²SCAN's lowest structures were relaxed again in the large cell. There is no spin–orbit coupling, dispersion term or vibrational energy. Each run's spin is collinear and fixed. Open shells with no net spin were tried only on dangling bonds in a covalent crystal, or where some moments had turned over by themselves. Holes on separate anions were mostly tried only with parallel spins, so their net spin is undecided.", "known_error": "Against 60 measured levels of pairs, most of them in Si and none a deep one in an oxide, this method's HSE06 missed by 0.09 eV on average and by at most 0.42, so close levels or spins may be in the wrong order, and 14 of the 60 came out metastable or at or beyond a band's edge. Against 18 measured binding energies HSE06 missed by 0.21 eV on average and by at most 0.74, nearly always binding too strongly. Other functionals' values weren't checked against measurements. Levels in wide-gap oxides and nitrides are probably less sure, since they move with the share of exact exchange. The large cell moved about 95% of r²SCAN's levels and bindings by 0.09 eV or less, though it tends to move a layered host's further. Searching 61 defects again, with three times the random moves, found a lower state in HSE06 for 5 of them, by 0.2 to 0.5 eV, and at 7 of 183 stable charges.", "definitions": "The two parts are nearest neighbours of their kinds of site, and an interstitial lies beside its partner or on an atom beside it. A binding energy is the separate parts' energy less the pair's, so it's positive where they attract. At a fixed charge the parts share it in the cheapest way that their counted states allow, which may leave a hole (h⁺) or an electron (e⁻) to the crystal. At a given Fermi level each has its own stable charge, and electrons come and go at that level. A neutral defect is the lowest of its neutral state and its charged ones with their carriers given to the crystal, at the band's edge or self-trapped. Each charge has the lowest sites, shape and spin that were found for it, so a level may join states on unlike sites. Levels are thermodynamic. Stable charges, structures and unlabelled values are HSE06's. A level at or just beyond an edge is of a localised state, and may lie inside the real gap, above all where HSE06's is too narrow. Another functional's values are for the same charges, from its own valence band, and may lie outside its own gap. They're left out where no such state was obtained in it, or its lowest isn't counted. A state isn't counted if a carrier has over 30% of its weight spread on the far half of the atoms, so shallow, hydrogen-like levels are missing, and such a donor or acceptor shows as charged across the gap. Nor is one in which the host breaks down at an extreme charge, by joining its anions with more holes than the parts bring or by further atoms leaving their sites, though most that have a milder charge's shape do count, as do most pairs with v_O at +2. Such states weren't searched in full. A state's energy is its cell's less the perfect cell's, with its electrons exchanged at the valence band's top and no reservoir for its atoms. Its nearest atoms are in Å from its middle. An atom's moment is the spin in its share of the cell, which can be a neighbour's dangling bond's. A small v is a vacancy.", "notes_with_values_in_HSE06_unless_they_name_another_method": ["Some of these results are doubtful; see the notes after them."], "band_gap_eV": {"HSE06": 1.1, "r2SCAN": 0.77}, "binding_energies": {"at_fixed_charge": [{"reaction": "v_Ge(0) + v_Ge(0) → v_Ge–v_Ge(0)", "binding_eV": {"HSE06": 1.6, "r2SCAN": 1.41, "r2SCAN_in_the_large_cell": 1.4}}, {"reaction": "v_Ge(-1) + v_Ge(0) → v_Ge–v_Ge(-1)", "binding_eV": {"HSE06": 1.75, "r2SCAN": 1.53, "r2SCAN_in_the_large_cell": 1.51}}, {"reaction": "v_Ge(-1) + v_Ge(-1) → v_Ge–v_Ge(-2)", "doubt": "Undecided, since in HSE06 it would move by -0.3 eV with the rearranged states that aren't counted.", "binding_eV": {"HSE06": 1.65, "r2SCAN": 1.41, "r2SCAN_in_the_large_cell": 1.38}}], "by_fermi_level_in_HSE06": [{"fermi_level": "the valence band's top", "reaction": "v_Ge(0) + v_Ge(0) → v_Ge–v_Ge(0)", "binding_eV": {"HSE06": 1.6}}, {"fermi_level": "mid-gap", "reaction": "v_Ge(-1) + v_Ge(-1) → v_Ge–v_Ge(-1) + e⁻", "doubt": "Undecided, since in HSE06 it would move by -0.7 eV with the rearranged states that aren't counted.", "binding_eV": {"HSE06": 1.73}}, {"fermi_level": "the conduction band's bottom", "reaction": "v_Ge(-3) + v_Ge(-3) → v_Ge–v_Ge(-2) + 4 e⁻", "doubt": "Undecided, since in HSE06 it would move by -1.1 eV with the rearranged states that aren't counted.", "binding_eV": {"HSE06": 0.96}}], "between_neutral_defects_in_HSE06": {"binding_eV": {"HSE06": 1.6}, "with_their_carriers_in_the_crystal": []}}, "stable_charges_in_HSE06": [0, -1, -2], "charge_transition_levels": [{"transition": "(0/-1)", "above_valence_band_eV": {"HSE06": 0.37, "r2SCAN": 0.22, "r2SCAN_in_the_large_cell": 0.22}, "below_conduction_band_in_HSE06_eV": 0.73}, {"transition": "(-1/-2)", "above_valence_band_eV": {"HSE06": 0.62, "r2SCAN": 0.46, "r2SCAN_in_the_large_cell": 0.46}, "below_conduction_band_in_HSE06_eV": 0.48}], "levels_at_or_just_beyond_an_edge_in_HSE06": [{"transition": "(+1/0)", "above_valence_band_eV": {"HSE06": -0.02}, "below_conduction_band_in_HSE06_eV": 1.11}], "parts_alone": {"v_Ge": {"stable_charges_in_HSE06": [0, -1, -2, -3], "charge_transition_levels": [{"transition": "(0/-1)", "above_valence_band_eV": {"HSE06": 0.52, "r2SCAN": 0.34, "r2SCAN_in_the_large_cell": 0.33}, "below_conduction_band_in_HSE06_eV": 0.57}, {"transition": "(-1/-2)", "above_valence_band_eV": {"HSE06": 0.81, "r2SCAN": 0.61, "r2SCAN_in_the_large_cell": 0.63}, "below_conduction_band_in_HSE06_eV": 0.28}, {"transition": "(-2/-3)", "above_valence_band_eV": {"HSE06": 1.03}, "below_conduction_band_in_HSE06_eV": 0.06}], "levels_at_or_just_beyond_an_edge_in_HSE06": [{"transition": "(+1/0)", "above_valence_band_eV": {"HSE06": -0.07, "r2SCAN": -0.11, "r2SCAN_in_the_large_cell": -0.06}, "below_conduction_band_in_HSE06_eV": 1.17}]}}, "states": [{"method": "HSE06, with r²SCAN's change to the finer mesh in its energy", "charge": 2, "stable_for_fermi_levels_eV": null, "net_spin_μB": 0, "structure": "One Si lies between the sites, with 2 Si at 2.33 to 2.51 Å and 2 Ge at 2.43 to 2.49 Å. One Si lies between the sites, with 3 Si at 2.33 to 2.49 Å and 1 Ge at 2.60 Å. A 4-fold site of Si is empty, 1.09 Å from the Si and 2.26 Å from the Si. A 4-fold site of Si is empty, 4.56 Å from the Si and 3.03 Å from the Si. A 4-fold site of Ge is empty, 1.73 Å from the Si and 1.66 Å from the Si. A 4-fold site of Ge is empty, 4.75 Å from the Si and 2.62 Å from the Si. Those two atoms are 2.33 Å apart. Of the host's other atoms, these have drawn together: Ge–Ge from 3.92 to 2.80 Å and Si–Si from 3.92 to 2.63 Å.", "energy_eV": {"HSE06": 8598.704}, "of_which_Kumagai_Oba_correction_eV": 0.044}, {"method": "HSE06, with r²SCAN's change to the finer mesh in its energy", "charge": 1, "stable_for_fermi_levels_eV": null, "net_spin_μB": 1, "structure": "One Si lies between the sites, with 2 Si at 2.34 to 2.51 Å and 2 Ge at 2.44 to 2.49 Å. One Si lies between the sites, with 3 Si at 2.34 to 2.50 Å and 1 Ge at 2.60 Å. A 4-fold site of Si is empty, 1.07 Å from the Si and 2.29 Å from the Si. A 4-fold site of Si is empty, 4.54 Å from the Si and 3.02 Å from the Si. A 4-fold site of Ge is empty, 1.71 Å from the Si and 1.68 Å from the Si. A 4-fold site of Ge is empty, 4.73 Å from the Si and 2.59 Å from the Si. Those two atoms are 2.34 Å apart. Of the host's other atoms, these have drawn together: Ge–Ge from 3.92 to 2.79 Å and Si–Si from 3.92 to 2.62 Å. Its largest moments, in μB, are 0.50 on Si.", "energy_eV": {"HSE06": 8598.44}, "of_which_Kumagai_Oba_correction_eV": -0.059}, {"method": "HSE06, with r²SCAN's change to the finer mesh in its energy", "charge": 0, "stable_for_fermi_levels_eV": [0.0, 0.37], "net_spin_μB": 0, "structure": "One Si lies between the sites, with 2 Si at 2.34 to 2.52 Å and 2 Ge at 2.43 to 2.50 Å. One Si lies between the sites, with 3 Si at 2.34 to 2.50 Å and 1 Ge at 2.60 Å. A 4-fold site of Si is empty, 1.06 Å from the Si and 2.30 Å from the Si. A 4-fold site of Si is empty, 4.52 Å from the Si and 3.00 Å from the Si. A 4-fold site of Ge is empty, 1.72 Å from the Si and 1.70 Å from the Si. A 4-fold site of Ge is empty, 4.72 Å from the Si and 2.57 Å from the Si. Those two atoms are 2.34 Å apart. Of the host's other atoms, these have drawn together: Ge–Ge from 3.92 to 2.77 Å and Si–Si from 3.92 to 2.61 Å. Its largest moments, in μB, are 0.47 on Si and -0.46 on Ge. With opposed moments it may be a broken-symmetry stand-in, in which case the true spin state and the gaps to other spins may differ.", "energy_eV": {"HSE06": 8598.423}, "of_which_Kumagai_Oba_correction_eV": 0, "nearest_atoms": ["Si -0.13 -0.99 1.81", "Si 0.08 -0.45 -0.46", "Si -1.96 0.29 -1.58", "Ge 1.93 1.39 -0.42", "Si -2.10 2.10 -3.46", "Ge 2.15 3.51 -2.18", "Si -1.82 -2.85 1.94", "Ge 1.90 -1.76 3.03", "Si 0.78 -2.76 -1.13", "Ge -0.81 0.94 3.12", "Ge -0.69 3.82 0.39", "Si 0.79 -0.36 -3.85", "Ge 2.30 -1.72 -2.61"], "next_state_found": {"method": "HSE06, with r²SCAN's change to the finer mesh in its energy", "higher_by_eV": {"HSE06": 0.05}, "net_spin_μB": 2, "structure": "One Si lies between the sites, with 2 Si at 2.34 to 2.52 Å and 2 Ge at 2.44 to 2.50 Å. One Si lies between the sites, with 3 Si at 2.34 to 2.50 Å and 1 Ge at 2.60 Å. A 4-fold site of Si is empty, 1.06 Å from the Si and 2.29 Å from the Si. A 4-fold site of Si is empty, 4.53 Å from the Si and 3.00 Å from the Si. A 4-fold site of Ge is empty, 1.72 Å from the Si and 1.70 Å from the Si. A 4-fold site of Ge is empty, 4.72 Å from the Si and 2.58 Å from the Si. Those two atoms are 2.34 Å apart. Of the host's other atoms, these have drawn together: Ge–Ge from 3.92 to 2.77 Å and Si–Si from 3.92 to 2.61 Å. Its largest moments, in μB, are 0.53 on Si and 0.51 on Ge."}}, {"method": "HSE06, with r²SCAN's change to the finer mesh in its energy", "charge": -1, "stable_for_fermi_levels_eV": [0.37, 0.62], "net_spin_μB": 1, "structure": "One Si lies between the sites, with 2 Si at 2.37 to 2.53 Å and 2 Ge at 2.44 to 2.50 Å. One Si lies between the sites, with 3 Si at 2.37 to 2.51 Å and 1 Ge at 2.59 Å. A 4-fold site of Si is empty, 1.04 Å from the Si and 2.38 Å from the Si. A 4-fold site of Si is empty, 4.47 Å from the Si and 2.97 Å from the Si. A 4-fold site of Ge is empty, 1.68 Å from the Si and 1.75 Å from the Si. A 4-fold site of Ge is empty, 4.66 Å from the Si and 2.50 Å from the Si. Those two atoms are 2.37 Å apart. Of the host's other atoms, these have drawn together: Ge–Ge from 3.92 to 2.75 Å and Si–Si from 3.92 to 2.59 Å. Its largest moments, in μB, are 0.44 on Ge.", "energy_eV": {"HSE06": 8598.792}, "of_which_Kumagai_Oba_correction_eV": 0.221, "nearest_atoms": ["Si -0.12 -0.97 1.77", "Si 0.08 -0.43 -0.52", "Ge 1.91 1.40 -0.42", "Si -1.98 0.31 -1.54", "Si -2.10 2.09 -3.41", "Ge 2.16 3.49 -2.17", "Si 0.65 -0.21 -3.62", "Si -1.81 -2.84 1.94", "Ge 1.89 -1.76 3.04", "Si 0.79 -2.76 -1.14", "Ge -0.67 3.78 0.38", "Ge -0.81 0.93 3.13", "Ge 2.27 -1.70 -2.65"]}, {"method": "HSE06, with r²SCAN's change to the finer mesh in its energy", "charge": -2, "stable_for_fermi_levels_eV": [0.62, 1.1], "net_spin_μB": 0, "structure": "One Si lies between the sites, with 2 Si at 2.37 to 2.53 Å and 2 Ge at 2.45 to 2.50 Å. One Si lies between the sites, with 3 Si at 2.37 to 2.52 Å and 1 Ge at 2.58 Å. A 4-fold site of Si is empty, 1.02 Å from the Si and 2.38 Å from the Si. A 4-fold site of Si is empty, 4.45 Å from the Si and 2.94 Å from the Si. A 4-fold site of Ge is empty, 1.68 Å from the Si and 1.78 Å from the Si. A 4-fold site of Ge is empty, 4.65 Å from the Si and 2.48 Å from the Si. Those two atoms are 2.37 Å apart. Of the host's other atoms, these have drawn together: Ge–Ge from 3.92 to 2.72 Å and Si–Si from 3.92 to 2.58 Å.", "energy_eV": {"HSE06": 8599.412}, "of_which_Kumagai_Oba_correction_eV": 0.604, "nearest_atoms": ["Si -0.12 -0.96 1.77", "Si 0.09 -0.42 -0.53", "Si -1.98 0.32 -1.53", "Ge 1.94 1.37 -0.44", "Si -2.12 2.09 -3.40", "Ge -0.53 3.61 0.19", "Ge 2.16 3.46 -2.17", "Si 0.67 -0.21 -3.60", "Si -1.81 -2.84 1.94", "Ge 1.89 -1.76 3.03", "Si 0.79 -2.75 -1.15", "Ge -0.84 0.96 3.10", "Ge 2.29 -1.72 -2.66"], "next_state_found": {"method": "HSE06", "higher_by_eV": {"HSE06": 0.45}, "net_spin_μB": 2, "structure": "One Si lies between the sites, with 2 Si at 2.35 to 2.51 Å and 2 Ge at 2.44 to 2.50 Å. One Si lies between the sites, with 3 Si at 2.35 to 2.46 Å and 1 Ge at 2.60 Å. A 4-fold site of Si is empty, 1.08 Å from the Si and 2.35 Å from the Si. A 4-fold site of Si is empty, 4.52 Å from the Si and 3.05 Å from the Si. A 4-fold site of Ge is empty, 1.67 Å from the Si and 1.68 Å from the Si. A 4-fold site of Ge is empty, 4.69 Å from the Si and 2.57 Å from the Si. Those two atoms are 2.35 Å apart. Of the host's other atoms, these have drawn together: Ge–Ge from 3.92 to 2.83 Å and Si–Si from 3.92 to 2.60 Å. Its largest moments, in μB, are 0.38 on Ge, 0.16 on Ge, 0.13 on Si and 0.11 on Ge."}}, {"method": "HSE06, with r²SCAN's change to the finer mesh in its energy", "charge": -3, "stable_for_fermi_levels_eV": null, "net_spin_μB": 1, "structure": "One Si lies between the sites, with 2 Si at 2.36 to 2.52 Å and 2 Ge at 2.45 to 2.50 Å. One Si lies between the sites, with 3 Si at 2.36 to 2.47 Å and 1 Ge at 2.59 Å. A 4-fold site of Si is empty, 1.06 Å from the Si and 2.36 Å from the Si. A 4-fold site of Si is empty, 4.49 Å from the Si and 3.02 Å from the Si. A 4-fold site of Ge is empty, 1.67 Å from the Si and 1.72 Å from the Si. A 4-fold site of Ge is empty, 4.67 Å from the Si and 2.54 Å from the Si. Those two atoms are 2.36 Å apart. Of the host's other atoms, these have drawn together: Ge–Ge from 3.92 to 2.78 Å and Si–Si from 3.92 to 2.59 Å. Its largest moments, in μB, are 0.14 on Ge and 0.12 on Si.", "energy_eV": {"HSE06": 8600.733}, "of_which_Kumagai_Oba_correction_eV": 1.141}, {"method": "HSE06, with r²SCAN's change to the finer mesh in its energy", "charge": -4, "stable_for_fermi_levels_eV": null, "net_spin_μB": 2, "structure": "One Si lies between the sites, with 2 Si at 2.34 to 2.52 Å and 2 Ge at 2.45 to 2.50 Å. One Si lies between the sites, with 3 Si at 2.34 to 2.46 Å and 1 Ge at 2.60 Å. A 4-fold site of Si is empty, 1.07 Å from the Si and 2.36 Å from the Si. A 4-fold site of Si is empty, 4.50 Å from the Si and 3.06 Å from the Si. A 4-fold site of Ge is empty, 1.68 Å from the Si and 1.67 Å from the Si. A 4-fold site of Ge is empty, 4.68 Å from the Si and 2.57 Å from the Si. Those two atoms are 2.34 Å apart. Of the host's other atoms, these have drawn together: Ge–Ge from 3.92 to 2.80 Å and Si–Si from 3.92 to 2.62 Å. Its largest moments, in μB, are 0.19 on Si, 0.15 on Ge, 0.14 on Si and 0.13 on Si.", "energy_eV": {"HSE06": 8602.368}, "of_which_Kumagai_Oba_correction_eV": 1.817}], "search": {"charges_tried": [-4, -3, -2, -1, 0, 1, 2, 3, 4], "r2SCAN_relaxations_in_the_small_cell": 382, "r2SCAN_relaxations_in_the_main_cell": 67, "HSE06_relaxations": 26}, "host_crystal": {"lattice": "relaxed in r²SCAN", "primitive_cell_Å": ["2.7725 -2.7725 0.0000", "-2.7725 0.0000 -2.7724", "2.7725 2.7725 0.0000"], "atoms_Å": ["Ge 2.7725 2.7725 0.0000", "Si 1.3863 -1.3863 -1.3862"], "static_permittivity_in_r2SCAN_xx_yy_zz": [13.0, 13.0, 13.0], "supercells": {"small": {"atoms": 64, "nearest_image_Å": 11.1}, "main": {"atoms": 216, "nearest_image_Å": 16.6, "matrix": [[3, 6, 3], [3, 0, 3], [3, 0, -3]], "k_point": [0.23, -0.23, -0.25]}, "large": {"atoms": 512, "nearest_image_Å": 22.2}}}, "notes_on_the_results": {"notes_with_values_in_HSE06_unless_they_name_another_method": ["v_Ge–v_Ge(+1) is metastable: in r²SCAN the same atoms are 1.52 eV lower as another defect, which isn't counted and wasn't itself searched. There: One Si lies on a 4-fold site of Ge, with 3 Si at 2.35 to 2.38 Å and 1 Ge at 2.41 Å. One Ge lies on a 4-fold site of Si, with 1 Si at 2.41 Å and 3 Ge at 2.44 to 2.49 Å. One Si lies on a 4-fold site of Ge, with 4 Si at 2.36 to 2.39 Å. A 4-fold site of Si is empty, 4.58 Å from the Si, 3.83 Å from the Ge and 6.01 Å from the Si. A 4-fold site of Ge is empty, 3.86 Å from the Si, 4.49 Å from the Ge and 6.76 Å from the Si. The two empty sites are 2.40 Å apart. Its largest moments, in μB, are 0.45 on Si and 0.14 on Ge.", "v_Ge–v_Ge(0) is metastable: in r²SCAN the same atoms are 1.23 eV lower as another defect, which isn't counted and wasn't itself searched. There: One Ge lies on a 4-fold site of Si, with 1 Si at 2.41 Å and 3 Ge at 2.46 to 2.54 Å. One Si lies on a 4-fold site of Ge, with 3 Si at 2.35 to 2.37 Å and 1 Ge at 2.41 Å. One Si lies on a 4-fold site of Ge, with 4 Si at 2.36 to 2.37 Å. A 4-fold site of Si is empty, 3.64 Å from the Ge, 4.57 Å from the Si and 4.61 Å from the Si. A 4-fold site of Ge is empty, 4.37 Å from the Ge, 5.53 Å from the Si and 6.80 Å from the Si. The two empty sites are 2.40 Å apart. Its largest moments, in μB, are 0.56 on Si and 0.50 on Ge.", "v_Ge–v_Ge(0) has another spin within 0.1 eV, so its spin is undecided.", "v_Ge–v_Ge(-1) is metastable: in r²SCAN the same atoms are 1.12 eV lower as another defect, which isn't counted and wasn't itself searched. There: One Si lies on a 4-fold site of Ge, with 4 Si at 2.36 to 2.40 Å. A 4-fold site of Ge is empty, 3.79 Å from the Si. A 4-fold site of Si is empty, 4.49 Å from the Si. The two empty sites are 2.40 Å apart. Its largest moments, in μB, are -0.39 on Ge, 0.35 on Si, 0.26 on Si and 0.23 on Si. With opposed moments it may be a broken-symmetry stand-in, in which case the true spin state and the gaps to other spins may differ.", "v_Ge–v_Ge(-2) is metastable: in r²SCAN the same atoms are 0.97 eV lower as another defect, which isn't counted and wasn't itself searched. There: One Si lies 0.43 Å from a 4-fold site of Ge, with 3 Si at 2.37 to 2.45 Å. A 4-fold site of Si is empty, 2.04 Å from the Si. A 4-fold site of Ge is empty, 3.72 Å from the Si. The two empty sites are 2.40 Å apart.", "The search of v_Ge–v_Ge(-2) was cut short, or few of its relaxations ended as this defect, so a lower state may be missing.", "v_Ge(+1) is metastable: in r²SCAN the same atoms are 0.64 eV lower as another defect, which isn't counted and wasn't itself searched. There: One Si lies on a 4-fold site of Ge, with 3 Si at 2.35 Å. A 4-fold site of Si is empty, 2.45 Å from the Si. Its largest moments, in μB, are 0.56 on Si.", "v_Ge(0) is metastable: in r²SCAN the same atoms are 0.52 eV lower as another defect, which isn't counted and wasn't itself searched. There: One Si lies on a 4-fold site of Ge, with 3 Si at 2.36 to 2.41 Å. A 4-fold site of Si is empty, 2.23 Å from the Si.", "v_Ge(-1) is metastable: in r²SCAN the same atoms are 0.57 eV lower as another defect, which isn't counted and wasn't itself searched. There: One Si lies on a 4-fold site of Ge, with 3 Si at 2.35 to 2.37 Å. A 4-fold site of Si is empty, 2.33 Å from the Si. Its largest moments, in μB, are 0.43 on Si, 0.31 on Ge and -0.29 on Ge.", "v_Ge(-1) has another spin within 0.1 eV, so its spin is undecided.", "v_Ge(-2) is metastable: in r²SCAN the same atoms are 0.67 eV lower as another defect, which isn't counted and wasn't itself searched. There: One Si lies on a 4-fold site of Ge, with 3 Si at 2.36 Å. A 4-fold site of Si is empty, 2.29 Å from the Si. Its largest moments, in μB, are 0.44 on Si, 0.25 on Ge and 0.25 on Ge.", "v_Ge(-2) is metastable: in HSE06 the same atoms are 0.58 eV lower as another defect, which isn't counted and wasn't itself searched. There: One Si lies 0.77 Å from a 4-fold site of Ge, with 3 Si at 2.47 to 2.51 Å and 3 Ge at 2.91 to 3.02 Å. A 4-fold site of Si is empty, 1.63 Å from the Si.", "v_Ge(-3) is metastable: in r²SCAN the same atoms are 1.57 eV lower as another defect, which isn't counted and wasn't itself searched. There: One Si lies on a 4-fold site of Ge, with 3 Si at 2.36 to 2.37 Å. A 4-fold site of Si is empty, 2.21 Å from the Si. Its largest moments, in μB, are 0.39 on Si."]}, "run_times": ["search of many r²SCAN relaxations, four at a time, in the small cell, 13 runs (62 to 63 atoms): 130 to 2,339 s each on 16 vCPUs (AMD EPYC).", "r²SCAN relaxation, in the main cell, 68 runs: 5 to 21 s each on one H100.", "HSE06 band edges, in the primitive cell (2 atoms): 12 s on 32 vCPUs (AMD EPYC).", "r²SCAN band edges, in the primitive cell, 2 runs (2 atoms): 7 to 19 s each on 32 vCPUs (AMD EPYC).", "HSE06 relaxation, in the main cell, 27 runs: 10 to 55 s each on one H100.", "r²SCAN single point, in the main cell on 2×2×2 k-points, 27 runs: 7 to 14 s each on one H100.", "r²SCAN single point, in the main cell, 11 runs: 4 to 6 s each on one H100.", "r²SCAN relaxation, in the large cell, 5 runs: 13 to 38 s each on one H100."]}